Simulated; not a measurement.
{"property": "migration barrier of a dopant or an impurity", "host": "InGaZnO4", "host_structure": "ordered crystalline", "guest": "N", "defect": "interstitial N", "charge": 3, "unpaired_electrons": 0, "choice_of_charge": "A rough first look in r²SCAN tried the charges +3, +1, −1 and −3. This one was taken as the lowest of those over part of the gap. It needn't be the stable one at a given Fermi level.", "definition": "The highest point of the lowest path that was found on which the guest can travel without end in at least one direction, counted from the defect's lowest form (a form is a relaxed local minimum), at a fixed charge and spin. As for diffusion in equilibrium, the path needn't pass through that form, though a guest that starts there has to get out of it first. The guest may take a host atom's site while that atom stays beside it (within 3.3 Å for the lowest form, unless the path has a lower one, and about 4.6 Å on the way, or 0.3 Å more in the larger cell). It leaves out the energy to form the defect, and any trapping at others.", "method": "Plane-wave PAW DFT in our DFT code, on the host's r²SCAN lattice, with the supercell fixed and all atoms free. Forms were relaxed from many starts and joined by climbing-image elastic bands, in r²SCAN at 420 eV, in 84 sites with one mean-value k-point. The search then went on from its low forms and hops in 252 sites with one mean-value k-point. In all it took 182 relaxations and 170 bands in r²SCAN. r²SCAN's barrier is from single points on the deciding structures, at 520 eV with 2×2×2 k-points. HSE06's adds to each of those the change from r²SCAN to HSE06 in the 84-site cell, where both relaxed the forms and the bands. HSE06 had no search of its own. The barrier has no spin polarisation. Single points at 420 eV, with the searches' k-points, then tested the lowest form and the highest saddle against r²SCAN's triplet and, if that lay under 2.5 eV above, against a start with opposite spins. Warnings about magnetism can come from those. A charged cell has a uniform background, and no correction, which would nearly cancel in a barrier. There is no zero-point, thermal, spin–orbit or added dispersion term.", "known_errors": "Against measured barriers of interstitials, r²SCAN missed 13 in covalent semiconductors, mostly silicon, by 0.11 eV on average (at worst 0.75 too low); 5 of H, Li and He in TiO₂, SnO₂ and In₂O₃ by 0.42 eV on average (at worst 1.15 too low); and 10 loosely measured ones, most in nitrides, by 0.43 eV on average (at worst 1.15 too low). HSE06 did about as well. None was of a halogen or in HfO₂, ZrO₂ or Al₂O₃, and a measured barrier can include trapping or be along a harder direction. The search can miss a lower form or path. A second one, with other random starts and twice the effort, moved 3 of 97 barriers by over 0.1 eV. VASP, on the same structures, came within 0.02 eV of 18 r²SCAN barriers of closed-shell defects in hosts with a gap, on average, and 0.11 at worst.", "migration_barrier_eV": {"r2SCAN": 0.98, "HSE06": 1.1}, "r2SCAN_barrier_is_for_travel": "along [0 1 0]", "directions": {"about": "These are r²SCAN's as relaxed, and those by extent count from form A. Directions and planes are in the conventional cell, and stand for their equivalents, which together may span more dimensions than one path does. All but the lowest had a lighter search, and so are upper bounds.", "r2SCAN_barriers_by_extent_of_travel_eV": {"along [0 1 0]": 0.98, "within the (0 0 1) plane": 1.35, "in all three dimensions": 1.95}}, "path": {"about": "Structures and energies here are r²SCAN's as relaxed, before the final single points, and energies count from form A. A letter stands for all of a form's copies by symmetry, and a hop may be taken either way. Up to five of the lowest forms are listed, with those on the path. Other atoms than those named may lie well off their sites.", "forms": {"A": {"r2SCAN_energy_eV": 0.0, "is": "N between the sites. Nearest to the guest are 2 O at 1.25 to 1.28 Å."}, "B": {"r2SCAN_energy_eV": 0.2, "is": "N between the sites. Nearest to the guest are 2 O at 1.25 to 1.27 Å."}, "C": {"r2SCAN_energy_eV": 0.29, "is": "N between the sites. Nearest to the guest are 2 O at 1.27 to 1.28 Å."}, "D": {"r2SCAN_energy_eV": 0.3, "is": "N between the sites. Nearest to the guest are 2 O at 1.27 Å."}, "E": {"r2SCAN_energy_eV": 0.32, "is": "N between the sites. Nearest to the guest are 2 O at 1.26 to 1.28 Å."}, "F": {"r2SCAN_energy_eV": 0.72, "is": "N between the sites. Nearest to the guest are 2 O at 1.25 to 1.31 Å."}, "G": {"r2SCAN_energy_eV": 0.9, "is": "N between the sites. Nearest to the guest are 3 O at 1.42 to 1.43 Å."}}, "hops": [{"hop": 1, "between": ["B", "A"], "largest_moves": "N by 1.5 Å", "r2SCAN_energies_along_it_eV": [0.2, 0.32, 0.72, 0.78, 0.87, 0.25, 0.0]}, {"hop": 2, "between": ["B", "F"], "largest_moves": "N by 0.8 Å", "r2SCAN_energies_along_it_eV": [0.2, 0.26, 0.55, 0.75, 0.72]}, {"hop": 3, "between": ["E", "F"], "largest_moves": "O by 0.8 Å, O by 0.7 Å and N by 0.5 Å", "r2SCAN_energies_along_it_eV": [0.32, 0.48, 0.75, 0.98, 0.72], "is_the_highest": true}, {"hop": 4, "between": ["G", "E"], "largest_moves": "O by 0.6 Å and N by 0.6 Å", "r2SCAN_energies_along_it_eV": [0.9, 0.87, 0.96, 0.53, 0.32]}], "a_sequence_of_hops_that_repeats": [1, 2, 3, 4, 4, 3, 2, 1], "at_the_highest_saddle": "Nearest to the guest are 2 O at 1.29 to 1.43 Å and 1 O at 1.76 Å."}, "r2SCAN_as_relaxed_by_sites_in_the_supercell_eV": {"84": 1.02, "252": 0.98, "84, for the larger cell's form and saddle": 0.82}, "structures": {"about": "The cells are the host's r²SCAN ones. The atoms are those within 4.5 Å of the guest, in Å from it, as r²SCAN relaxed them. The saddle needn't lie beside the lowest form.", "space_group": "P2/m (10)", "conventional_cell_ang": [[5.758, 0.0, 0.0], [0.0, 3.296, 0.0], [-2.003, 0.0, 8.598]], "supercell_ang": [[7.76, 9.887, -8.598], [7.76, -9.887, -8.598], [-9.513, 9.887, -8.598]], "lowest_form": ["N 0.00 0.00 0.00", "O -1.24 0.00 -0.10", "O 0.39 0.00 1.22", "In 1.19 0.00 -2.01", "Ga -1.43 0.00 2.08", "O 1.97 -1.61 -0.54", "O 1.97 1.61 -0.54", "O -0.08 1.64 -2.46", "O -0.08 -1.64 -2.46", "Zn 2.01 -1.84 1.40", "Zn 2.01 1.84 1.40", "In -2.03 1.77 -1.70", "In -2.03 -1.77 -1.70", "O -2.03 -1.69 1.86", "O -2.03 1.69 1.86", "O -1.03 3.23 -0.36", "O -1.03 -3.23 -0.36", "In 0.95 3.29 -1.47", "In 0.95 -3.29 -1.47", "Ga -1.03 3.30 1.57", "Ga -1.03 -3.30 1.57", "O 0.83 3.28 1.85", "O 0.83 -3.28 1.85", "O -2.86 0.00 -2.61", "O -0.94 0.00 3.86", "O 3.18 0.00 -2.65", "O -3.81 1.66 -0.52", "O -3.81 -1.66 -0.52", "O 1.72 1.55 3.66", "O 1.72 -1.55 3.66", "Ga 0.90 0.00 4.29"], "highest_saddle": ["N 0.00 0.00 0.00", "O 1.02 -0.20 -0.76", "O 0.36 0.92 1.04", "O -1.25 1.01 -0.74", "Zn 1.60 -0.77 1.53", "Ga -1.63 1.11 1.31", "O 0.40 -2.24 1.50", "O -1.45 -2.22 -0.80", "In 0.50 1.25 -2.50", "O -2.42 -0.56 1.38", "Ga -1.45 -2.18 1.15", "O -0.51 -0.58 -2.92", "In 0.40 -2.27 -2.00", "In -2.42 -0.58 -1.92", "O 1.40 2.70 -1.05", "Zn 1.44 2.79 0.91", "O 3.42 -0.56 1.24", "O -1.37 1.10 3.27", "O 1.29 -0.52 3.48", "O -2.41 2.76 1.34", "Ga 0.39 1.09 3.88", "In 3.53 -0.54 -1.98", "O 2.56 1.05 -3.01", "O 1.43 -3.79 -0.91", "In -2.45 2.84 -1.94", "O -0.63 2.92 -2.99", "O -1.45 -2.17 3.33", "Zn 1.41 -3.89 1.08", "O 2.36 -2.08 -2.94", "Ga 0.36 -2.25 3.73", "O 1.25 2.62 3.30", "O -4.29 -0.54 -0.89"]}, "warnings_in_any_run_including_those_set_aside": {"cutoff_below_recommended": "The cutoff of 420 eV is below the recommended 500 eV.", "barrier_in_doubt": "The barrier may be inaccurate.", "neb_end_point": "The last end point has a residual force of 0.109 eV/Å, so the barrier from this end point is underestimated.", "lost_moment": "An atom or the cell lost its initial magnetic moment."}, "run_times": ["a first look at one charge, with several r²SCAN relaxations side by side, in our DFT code (85 atoms): 396 s on 16 vCPUs (AMD EPYC).", "a stretch of the search, which is many r²SCAN relaxations and elastic bands, in our DFT code, 8 runs (85 to 253 atoms): 1,934 to 6,780 s each on 16 vCPUs (AMD EPYC).", "r²SCAN single point, in our DFT code, 2 runs (85 atoms): 14 to 22 s each on 16 vCPUs (AMD EPYC).", "r²SCAN single point, at the higher cutoff and on the finer mesh, in our DFT code, 5 runs (253 atoms): 294 to 392 s each on 16 vCPUs (AMD EPYC).", "relaxations in r²SCAN and then in HSE06, in our DFT code (85 atoms): 96 s on 16 vCPUs (AMD EPYC).", "elastic bands in r²SCAN and then in HSE06, with their ends' relaxations, in our DFT code, 4 runs (85 atoms): 305 to 606 s each on 16 vCPUs (AMD EPYC).", "HSE06 single point, in our DFT code (85 atoms): 73 s on 16 vCPUs (AMD EPYC).", "r²SCAN single points that test a closed shell against spin-polarised states, in our DFT code (253 atoms): 524 s on 16 vCPUs (AMD EPYC).", "r²SCAN and HSE06 single points that test a closed shell against spin-polarised states, in our DFT code, 2 runs (85 atoms): 342 to 404 s each on 16 vCPUs (AMD EPYC)."]}